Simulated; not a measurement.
{"formula": "InTaO4", "space_group": "P2/c", "property": "thermal expansion", "method": {"name": "the quasi-harmonic approximation to first order (Grüneisen's relation), by finite displacements in r²SCAN", "program": "The DFT code for the forces and stresses, with our own scripts for the phonons and their sums", "known_error": "In our test of r²SCAN on 31 insulators without moments, mostly simple and all bonded in three dimensions, the mean coefficient near 300 K was typically 9% from the measured one, and nine in ten were within 20%, while the seven whose axes were compared, all uniaxial, were typically 1 × 10⁻⁶/K off along an axis and 4 at worst, which a crystal that expands more may exceed."}, "notes": ["The phonons are frozen waves at 2 special wavevectors, in supercells of up to 48 atoms, with the crystal pulled and pushed by up to 0.8%.", "The modes and the stiffness are kept as at 0 K, so above 300 K a real crystal's coefficient usually rises further than these do.", "The full quasi-harmonic approximation, which lets the crystal soften as it swells and here, as a simplification, takes each frequency as a straight line in the strain, tends to overshoot in insulators.", "The listed modes are at the volume of 0 K, and their Grüneisen parameters are for pressure from all sides. A single mode's is less sure than a group's, above all at a low frequency.", "Left out are defects, melting and other changes of phase, and any anharmonicity beyond the modes' shift with strain.", "A mean coefficient is over the directions, and at one temperature unless a range is named. The bulk moduli are Reuss's bound. Those at 0 and 300 K are the static lattice's at those temperatures' volumes, so they have only the softening that comes from swelling. The modes are grouped by frequency, and their Grüneisen parameters are weighted by heat capacity. Those, the thermal pressures and any compliances are at the volume of 0 K with zero-point motion, and the mean coefficient is the thermal pressure over three times the modulus there.", "Wavevectors q are in the reciprocal axes of the conventional cell.", "The values leave out spin–orbit coupling.", "The remaining notes are on the crystal's structure and ground state.", "In a wide-gap oxide of Ti, V, Nb, Ta, Mo or W, the gap in r²SCAN is typically 0 to 15% below the measured edge of absorption, by our tests."], "structure": {"cell": {"a": 4.842, "b": 5.799, "c": 5.168, "beta": 91.31}, "sites": [["In", "2e", 0, 0.1771, 0.25], ["Ta", "2f", 0.5, 0.6732, 0.25], ["O", "4g", 0.2404, 0.1202, 0.5993], ["O", "4g", 0.2856, 0.397, 0.0633]], "relaxed_in": "r²SCAN", "starting_structure": "a measured one from the Crystallography Open Database"}, "values": {"mean_linear_expansion_at_300_K_1e-6_per_K": 4.1, "expansion_by_axis_at_300_K_1e-6_per_K": {"a": 5.2, "b": 3.5, "c": 3.6}, "principal_expansions_at_300_K_1e-6_per_K": [2.3, 3.5, 6.4], "mean_linear_expansion_by_temperature_1e-6_per_K": {"100 K": 1.2, "200 K": 2.9, "300 K": 4.1, "400 K": 4.7, "500 K": 5.1, "700 K": 5.5, "1000 K": 5.7, "1300 K": 5.8}, "mean_linear_expansion_from_300_to_1000_K_1e-6_per_K": 5.3, "fully_quasi_harmonic_expansion_at_300_K_1e-6_per_K": 4.1, "mean_gruneisen_parameter_at_300_K": 0.88, "mean_frequency_by_third_of_the_modes_cm-1": {"lowest": 145, "middle": 331, "highest": 616}, "gruneisen_parameter_by_third_of_the_modes": {"lowest": 0.7, "middle": 0.7, "highest": 1.5}, "part_of_mean_expansion_by_third_of_the_modes_1e-6_per_K": {"lowest": 1.3, "middle": 1.2, "highest": 1.5}, "thermal_pressure_at_300_K_MPa_per_K": 2.3, "zero_point_swelling_percent_of_volume": 0.55, "volume_at_300_K_Å3_per_atom": 12.18, "density_at_300_K_g_per_cm3": 8.17, "static_bulk_modulus_GPa": 190, "bulk_modulus_at_0_K_GPa": 186, "bulk_modulus_at_300_K_GPa": 185, "heat_capacity_at_constant_pressure_at_300_K_J_per_K_mol_atoms": 19.0, "specific_heat_at_300_K_J_per_g_K": 0.317, "calculated_wavevectors": [{"at": "q = (0, 1/4, 1/4)", "percent_of_zone": 50.0, "modes_as_cm-1_and_gruneisen_parameter": [[61, 0.6], [72, 0.8], [102, 0.5], [112, 0.9], [130, 0.8], [136, 1.4], [142, 0.5], [158, 1.1], [182, 0.26], [195, -0.15], [206, 1.56], [216, 0.87], [235, -0.17], [250, 0.07], [272, 0.4], [274, 0.91], [305, 0.12], [314, 0.64], [332, 0.3], [368, 0.38], [373, 1.2], [399, 1.76], [414, 1.53], [451, 1.68], [467, 1.9], [483, 1.37], [509, 1.72], [515, 1.31], [553, 1.71], [591, 1.68], [639, 1.63], [643, 1.54], [695, 1.4], [714, 1.14], [798, 1.05], [809, 1.11]]}, {"at": "q = (1/2, 1/4, −1/4)", "percent_of_zone": 50.0, "modes_as_cm-1_and_gruneisen_parameter": [[80, 0.1], [91, -0.2], [101, 0.9], [108, 0.7], [125, 0.8], [127, 0.8], [150, 0.8], [164, 0.6], [191, 0.77], [202, 1.24], [210, -0.06], [218, 0.89], [236, 0.41], [242, 0.16], [271, -0.44], [277, 0.75], [299, 0.44], [309, 0.31], [328, 1.05], [343, 0.67], [389, 1.24], [399, 1.72], [416, 1.99], [441, 1.55], [465, 1.48], [472, 1.86], [487, 1.36], [521, 1.26], [563, 1.68], [571, 1.77], [617, 1.55], [636, 1.52], [680, 1.4], [762, 1.14], [791, 1.11], [805, 1.12]]}]}, "measured": ["The measured bulk modulus is 179 GPa, at room temperature, by x-ray diffraction under pressure, on a powder (Errandonea et al., arXiv:1610.06739, 2016).", "Measured: bulk modulus 179 GPa (wolframite).", "Measured: bulk modulus 179 GPa (powder, X-ray diffraction under pressure).", "Measured: volume 11.98 Å³/atom (diffraction)."], "ground_state": {"method": "r²SCAN", "program": "dft", "energy_above_hull_meV_per_atom": 0, "magnetic_order": "none"}, "notes_on_the_results": {"notes": ["As a check, a set that samples the zone more coarsely (4 special wavevectors, in supercells of up to 24 atoms) gives a mean coefficient of 4.1 × 10⁻⁶/K and a mean Grüneisen parameter of 0.89. In one direction the two sets' coefficients differ by up to 0.8 × 10⁻⁶/K. Both sets were chosen from the lattice alone, since none of the learned potentials could guide the choice.", "In the coarser set of wavevectors, the Grüneisen parameters of the groups of modes differ by up to 0.02, and their mean frequencies by up to 1%.", "Modes with a negative Grüneisen parameter cancel 2% of what the rest adds to the mean coefficient. In the coarser set that share is 5%.", "In so low a symmetry the expansion's principal directions needn't be the cell's axes. That of the lowest coefficient lies at 57° to a, 90° to b and 34° to c, and that of the highest at 33° to a, 90° to b and 56° to c. At the rate that holds at 300 K, β changes by +0.22° for each 1000 K.", "In DFT the crystal has no imaginary mode at the wavevectors that were calculated for these numbers, at the volume that it has at rest. But in the learned potentials PET-OMAD, PET-MAD and PET-OMat, which relax the structure in place of DFT, the crystal has imaginary modes of 47i, 47i and 48i cm⁻¹ at rest or under a slight strain. None of the distortions that DFT tried, frozen in with nothing relaxed, lowers its energy noticeably. If it has a very soft mode after all, so few wavevectors miss what that adds.", "A separate calculation of its harmonic spectrum, by frozen waves, found no imaginary mode at its own wavevectors."]}, "run_times": {"this_property": ["The learned potential PET-OMAD, relaxation, and quasi-harmonic phonons in supercells (12-atom unit cell): 2.8 min on 4 vCPUs (AMD EPYC).", "The learned potential PET-MAD, relaxation, and quasi-harmonic phonons in supercells (12-atom unit cell): 3.4 min on 4 vCPUs (AMD EPYC).", "The learned potential PET-OMat, relaxation, and quasi-harmonic phonons in supercells (12-atom unit cell): 2.6 min on 4 vCPUs (AMD EPYC).", "The learned potential PET-MAD, search for soft phonons and shears in small supercells, with nothing relaxed (12-atom unit cell, 8 irreducible q-points): 42 s on 4 vCPUs (AMD EPYC).", "The learned potential PET-OMat, search for soft phonons and shears in small supercells, with nothing relaxed (12-atom unit cell, 8 irreducible q-points): 31 s on 4 vCPUs (AMD EPYC).", "r²SCAN single point, 295 runs: from 7 s (12 atoms, 256 k-points) to 34 s (48 atoms, 3×3×3 k-mesh) on 16 vCPUs, summing to 1.8 h.", "r²SCAN single point, 344 runs: from 8 s (12 atoms, 144 k-points) to 61 s (24 atoms, 36 k-points) on 4 vCPUs (AMD EPYC), summing to 2.4 h.", "Together these used 40 vCPU-hours."]}}